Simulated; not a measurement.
{"formula": "Na2PtO3", "space_group": "Fddd", "property": "Seebeck coefficient against doping and temperature", "of": {"carriers": "electrons"}, "method": {"name": "Boltzmann equation at a constant relaxation time, on r²SCAN's bands with spin–orbit coupling", "program": "The DFT code and BoltzTraP2 26.3.1", "known_error": "In our only tests with gaps over 1 eV in r²SCAN, on three oxides and TiCoSb, whose gaps reach 2.2 eV, it fell short of all 14 measured coefficients, typically by a third. Our checks add no k-points between the lines that a note describes, so a value can occasionally be off by several times what they show, above all where many bands cross near an edge, as in a supercell."}, "notes": ["Each mass is that of one parabolic band with as many electrons and the same conductivity or Seebeck coefficient.", "The values without an axis are for grains of all orientations side by side.", "While one sign of carrier conducts, the coefficient depends on how the relaxation time changes with energy, and not on its length. The second set of values has scattering in proportion to the density of states, which in doped crystals missed measurements by more, nearly always falling short, and sometimes had the wrong sign.", "The highest power factor is sought among the dopings of 10¹⁷ to 10²¹ per cm³ that give the coefficient the carriers' own sign, and leave the Fermi level within 0.5 eV of the gap.", "Doping only moves the Fermi level in the static crystal's bands, which is crude at 10²¹ per cm³. Phonon drag and polarons are left out, and whether the crystal can be so doped or so heated isn't calculated.", "The remaining notes are on the crystal's structure and ground state.", "In our tests on compounds of Rh, Ir, Pd, Pt or Au with oxygen or a halogen, the gap in r²SCAN was typically 30 to 50% narrower than HSE06's, which may itself be too wide."], "structure": {"origin_choice": 2, "cell": {"a": 6.37, "b": 8.932, "c": 18.749}, "sites": [["Na", "16g", 0.125, 0.125, 0.0455], ["Na", "16g", 0.125, 0.125, 0.3692], ["Pt", "16g", 0.125, 0.125, 0.5414], ["O", "16e", 0.4154, 0.125, 0.125], ["O", "32h", 0.1018, 0.355, 0.7144]], "relaxed_in": "r²SCAN", "starting_structure": "a measured one from the Crystallography Open Database"}, "values": {"net_doping_per_cm3": [1e+18, 1e+19, 1e+20, 1e+21], "seebeck_coefficient_microvolt_per_K": {"300 K": [-638, -440, -248, -92], "600 K": [-726, -527, -330, -143], "900 K": [-766, -568, -370, -175]}, "seebeck_coefficient_with_scattering_by_density_of_states_microvolt_per_K": {"300 K": [-577, -380, -188, -48], "600 K": [-669, -471, -275, -98], "900 K": [-719, -520, -323, -133]}, "seebeck_coefficient_by_axis_microvolt_per_K": {"a": {"300 K": [-642, -444, -252, -97], "600 K": [-736, -538, -341, -156], "900 K": [-778, -580, -382, -187]}, "b": {"300 K": [-645, -447, -256, -102], "600 K": [-734, -535, -338, -149], "900 K": [-772, -573, -375, -179]}, "c": {"300 K": [-630, -432, -239, null], "600 K": [-709, -511, -314, -125], "900 K": [-750, -552, -354, -159]}}, "conductivity_over_relaxation_time_1e18_per_ohm_m_s": {"300 K": [0.014, 0.14, 1.3, 11], "600 K": [0.011, 0.11, 1.1, 9.1], "900 K": [0.0083, 0.083, 0.82, 7.2]}, "conductivity_over_relaxation_time_by_axis_1e18_per_ohm_m_s": {"a": {"300 K": [0.0098, 0.098, 0.96, 8.1], "600 K": [0.008, 0.08, 0.79, 7.1], "900 K": [0.0065, 0.065, 0.65, 5.9]}, "b": {"300 K": [0.015, 0.15, 1.5, 13], "600 K": [0.013, 0.13, 1.3, 11], "900 K": [0.01, 0.1, 1.0, 9.1]}, "c": {"300 K": [0.016, 0.16, 1.6, 12], "600 K": [0.011, 0.11, 1.1, 8.8], "900 K": [0.0081, 0.081, 0.79, 6.7]}}, "undoped_seebeck_coefficient_microvolt_per_K": {"900 K": -640}, "undoped_seebeck_coefficient_with_scattering_by_density_of_states_microvolt_per_K": {"900 K": -894}, "undoped_seebeck_coefficient_by_axis_microvolt_per_K": {"a": {"900 K": -682}, "b": {"900 K": -586}, "c": {"900 K": -678}}, "undoped_conductivity_over_relaxation_time_1e18_per_ohm_m_s": {"900 K": 6.2e-05}, "undoped_conductivity_over_relaxation_time_by_axis_1e18_per_ohm_m_s": {"a": {"900 K": 4.8e-05}, "b": {"900 K": 7.9e-05}, "c": {"900 K": 5.9e-05}}, "undoped_carriers_of_each_sign_per_cm3": {"900 K": 5800000000000000.0}, "fermi_level_above_the_conduction_band_bottom_eV": {"300 K": [-0.13, -0.07, 0.0, 0.1], "600 K": [-0.32, -0.2, -0.08, 0.07], "900 K": [-0.53, -0.35, -0.17, 0.02]}, "conductivity_mass_in_electron_masses": {"300 K": [2.0, 2.0, 2.1, 2.6], "600 K": [2.6, 2.6, 2.7, 3.1], "900 K": [3.4, 3.4, 3.5, 3.9]}, "seebeck_mass_in_electron_masses": {"300 K": [3.1, 3.1, 3.1, 3.3], "600 K": [3.0, 3.0, 3.0, 2.9], "900 K": [2.8, 2.8, 2.7, 2.6]}, "highest_power_factor_over_relaxation_time_1e10_W_per_m_K2_s": {"300 K": 11, "600 K": 19, "900 K": 22}, "doping_at_that_power_factor_per_cm3": {"300 K": 4e+20, "600 K": 7e+20, "900 K": 9e+20}, "seebeck_coefficient_at_that_power_factor_microvolt_per_K": {"300 K": -142, "600 K": -176, "900 K": -188}, "gap_of_these_bands_eV": 1.95}, "ground_state": {"method": "r²SCAN", "program": "dft", "energy_above_hull_meV_per_atom": 0, "magnetic_order": "none"}, "notes_on_the_results": {"notes": ["The bands have a gap of 1.95 eV, against a gap of 1.98 eV without spin–orbit coupling.", "Within 0.3 eV of their bottom, the conduction bands have minima at a point near k = (0.64, 0, 0) (2 valleys). Here k is in the reciprocal axes of the conventional cell. Valleys with a barrier of under 15 meV between them count as one. Where two bands cross, the interpolation can make the crossing look like a valley.", "The sums count the calculated bands' states within 1.2 eV of the band edges, with BoltzTraP2's limit on the Fermi function's argument (fd._FD_XMAX) set to 60. For the second set, our script finds the mean squared velocity at each energy in bins of 0.005 meV, on up to eight randomly shifted k-meshes.", "BoltzTraP2 interpolated the bands from 536 k-points that symmetry leaves distinct, and misses further points near the edges by about 1 meV. The crystal's lattice planes lie up to 9.4 Å apart, so each k-point near a band edge was put on a line of 16 across the zone, at right angles to those planes. As a check, the sums were repeated with lines of half as many, and with a Fourier series that is smoother from one line to the next, each time with other random shifts. That changes the given tables of Seebeck coefficients and conductivities by 3% or less, with a coefficient's size taken as at least 86 μV/K and at most 500. Any that it changes by over 5%, or doesn't give, is null, as is an axis's coefficient wherever its conductivity is. So is any mass or power factor that rests on one, or itself changes by over 10%, or whose best doping isn't settled.", "The undoped values hang on the gap, and the coefficient above all on the assumption that electrons and holes have the same relaxation time. At 900 K they hold only for a perfect crystal, since a real one's defects can outnumber so few carriers. At 300 and 600 K so few carriers cross the gap that they aren't given."]}, "run_times": {"this_property": ["r²SCAN+SOC single point with band energies, 3 runs (24 atoms, 48 k-points): from 13 s (bands at 8 k-points) to 45 s (bands at 109 k-points) on 16 vCPUs (AMD EPYC), summing to 82 s.", "r²SCAN+SOC single point with band energies, 3 runs (24 atoms, 48 k-points, bands at 140 k-points): 94 s to 2.3 min each on 16 vCPUs (Intel Xeon), summing to 5.9 min.", "BoltzTraP2, band interpolation and Boltzmann transport, 3 runs (24 atoms, 17 bands): from 18 s to 22 s (both of those: 536 irreducible k-points) on 4 vCPUs (AMD EPYC), summing to 58 s.", "BoltzTraP2, band interpolation and search for valleys (24 atoms, 17 bands, 122 irreducible k-points): 3 s on 4 vCPUs (Intel Xeon).", "Together these used 2.0 vCPU-hours."]}}